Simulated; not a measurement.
{"formula": "NbSiTe", "space_group": "P4/nmm", "property": "plasma frequency and Fermi velocity", "method": {"name": "r²SCAN+rVV10", "program": "The DFT code and BoltzTraP2 26.3.1", "known_error": "In our tests on 28 metals, its plasma frequencies missed the measured ones by 13% in the median and were mostly too high, most of all in the magnets Fe and FeSn, at 1.7 and 2.6 times the measured."}, "notes": ["BoltzTraP2 interpolated the bands from 168 irreducible k-points. The sums over the Fermi surface are at 300 K, without spin–orbit coupling. The plasma frequency is Drude's, unscreened. All electrons are taken to have one mean free path λ, which isn't calculated. Correlations that make electrons heavier are left out."], "values": {"plasma_frequency_eV": 3.45, "rms_fermi_velocity_1e5_m_per_s": 4.68, "resistivity_times_mean_free_path_1e-16_ohm_m2": 20.2, "lowest_plasma_frequency_eV": 1.71, "highest_plasma_frequency_eV": 4.05, "resistivity_times_mean_free_path_along_best_axis_1e-16_ohm_m2": 14.7, "resistivity_times_mean_free_path_along_worst_axis_1e-16_ohm_m2": 80.8}, "structure": {"origin_choice": 2, "cell": {"a": 3.534, "c": 10.098}, "sites": [["Nb", "2c", 0.25, 0.25, 0.1948], ["Si", "2a", 0.75, 0.25, 0], ["Te", "2c", 0.25, 0.25, 0.6635]], "relaxed_in": "r²SCAN+rVV10", "starting_structure": "a calculated one from the Alexandria database"}, "ground_state": {"method": "r²SCAN+rVV10", "program": "dft", "energy_above_hull_meV_per_atom": 28, "magnetic_order": "none"}, "notes_on_the_results": {"notes": ["The plasma frequency is 4.05 eV in the ab plane and 1.71 along c, with a root mean square of 3.45. On their own k-mesh, these sums have 0.44 states per eV and atom at the Fermi level.", "The resistivity times λ is 14.7 × 10⁻¹⁶ Ω m² in the ab plane and 80.8 along c, with a harmonic mean of 20.2."]}, "run_times": {"this_property": ["r²SCAN+rVV10 single point with band energies (6 atoms, 384 k-points, bands at 72 k-points): 9 s on 4 vCPUs (AMD EPYC).", "r²SCAN+rVV10 single point with band energies, 2 runs (6 atoms, 384 k-points): 5 s (bands at 168 k-points) and 5 s (bands at 320 k-points) on 16 vCPUs (AMD EPYC).", "BoltzTraP2, band interpolation and Boltzmann transport, 2 runs (6 atoms): 3 s (3 bands, 72 irreducible k-points) and 3 s (4 bands, 168 irreducible k-points) on 4 vCPUs.", "Together these used 3.7 vCPU-minutes."]}}